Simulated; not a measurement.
{"formula": "KLi3U4S12", "space_group": "Im-3", "property": "refractive index and optical absorption", "method": {"name": "r²SCAN by independent particles, moved to HSE06's gap, without excitons, local fields, phonons or spin–orbit coupling", "program": "dft", "known_error": "We have no test on magnets, and in our tests on 54 other crystals with direct gaps over 1.2 eV, it missed the refractive index measured below the gap by 3% on average."}, "notes": ["In a magnet one shift for all transitions is crude, and those within an ion's own shell, which colour many such crystals, are missing. With uranium, spin–orbit coupling could lower the edge by anything from almost nothing to about 1.2 eV, and no value from this spectrum is corrected for that. If p, d or f levels of uranium form a band edge, spin–orbit coupling mixes them, which can brighten a weak or forbidden transition, though not one that parity forbids. r²SCAN misplaces the f levels of uranium, so the transitions from or to them are unreliable.", "Spin–orbit coupling, which is left out, splits a partly filled f shell, and may change the gap and this spectrum markedly.", "The onsets share the error of HSE06's gap. We have no test on such magnets, and in our tests on four magnetic dioxides of actinides HSE06 missed the measured gap by 0.3 eV on average.", "The remaining notes are on the crystal's structure and ground state.", "A partly filled 5f shell has several states in r²SCAN, and a calculation can end in one that is up to 0.1 eV per atom above the lowest, with another gap and another ranking of the magnetic orders.", "The ground state's moments on uranium are the spins alone, without the orbital moments that spin–orbit coupling brings. The real moments on uranium, and their order, may be quite different, or they may vanish.", "r²SCAN puts the filled 5f levels of uranium too high and the empty ones too low, so the real gap may be much wider than r²SCAN's.", "With spin–orbit coupling a gap in r²SCAN is usually too narrow, so it needn't be nearer the real one than the gap without.", "r²SCAN can choose the wrong magnetic order, or give one to a crystal that really has none."], "caution": "Some of these results are doubtful; see the notes after them.", "structure": {"cell": {"a": 9.841}, "sites": [["K", "2a", 0, 0, 0], ["Li", "6b", 0, 0.5, 0.5], ["U", "8c", 0.25, 0.25, 0.25], ["S", "24g", 0, 0.1808, 0.3069]], "relaxed_in": "r²SCAN", "starting_structure": "a calculated one from the Alexandria database"}, "values": {"refractive_index_at_long_wavelengths": 2.65, "electronic_permittivity": 7.05, "refractive_index_at_589_nm": 3.05, "abbe_number": null, "onset_of_direct_absorption_at_1_per_μm_eV": 2.54, "onset_above_band_gap_eV": 0.32, "onset_of_direct_absorption_at_10_per_μm_eV": 2.59, "direct_absorption_at_589_nm_per_μm": 0, "efficiency_of_an_ideal_solar_cell_0.5_μm_thick_by_direct_absorption_percent": 11.8}, "ground_state": {"method": "r²SCAN", "program": "dft", "energy_above_hull_meV_per_atom": 77, "magnetic_order": "antiferromagnetic"}, "notes_on_the_results": {"notes": ["Every transition is moved up by 0.99 eV, which makes the least direct gap 2.24 eV, as in HSE06. The band gap in HSE06 is 2.22 eV, and without phonons nothing is absorbed between the two.", "The transition across r²SCAN's least direct gap is forbidden or nearly so: its Kane energy 2|p|²/m is under 0.01 eV. The first transition at that point whose mean Kane energy is 1 eV or more lies 0.57 eV higher.", "Up to 9 eV, the mean ε₂, smoothed by 0.1 eV, has peaks of 8.3 at 3.1 eV, 7.5 at 4.9 eV, 6.9 at 5.7 eV and 6.5 at 6.5 eV.", "The index rises by 0.8889 from 656 to 486 nm, for an Abbe number of 2.3, which doesn't count, since the crystal absorbs at or near those wavelengths.", "Sunlight (AM1.5G) offers 10.3 mA/cm² above the band gap of 2.22 eV, of which a film 500 nm thick on a mirror, with no reflection at its front, absorbs 6.7. With only the radiative loss of a perfect absorber with that gap, a film's efficiency would be 11.8%.", "The remaining notes are on the crystal's structure and ground state.", "The ground state's band edges weren't searched for again with spin–orbit coupling, so its gap with that may be too wide."]}, "run_times": {"this_property": ["HSE06 single point, 2 runs (40 atoms, 2×2×2 k-mesh, spin-polarised): 3.5 to 3.9 min each on 32 vCPUs (AMD EPYC).", "PBEsol+U single point, 2 runs (40 atoms, 4 k-points, spin-polarised): 16 to 24 s each on 4 vCPUs (AMD EPYC).", "PBEsol+U search for the lowest filling of the orbitals (40 atoms, 4 k-points, spin-polarised, light settings): 25 s on 4 vCPUs (AMD EPYC).", "r²SCAN single point with independent-particle optics, 2 runs (40 atoms, 108 k-points, spin-polarised): 40 s (1 k-point for the optics, 154 empty bands) and 23 min (271 empty bands, k·p interpolation between the k-points) on 16 vCPUs (AMD EPYC).", "Together these used 10 vCPU-hours."]}}